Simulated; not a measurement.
{"formula": "Ba6Pd2PtAg", "space_group": "R3", "property": "orbital make-up of the electronic states", "method": {"name": "r²SCAN, with Löwdin's projections of the states", "program": "our DFT code", "known_error": "In our tests on 61 crystals, our DFT code and VASP agreed within 0.05 eV on a centre and 1 point on a share nine times in ten, but another choice of orbitals often changes a share by 10 to 60% of itself, and typically moves a centre by 0.1 eV, or by 0.3 for an early metal's d and 0.7 for a metal's p."}, "notes": ["Our DFT code projects the states on free atoms' orbitals, made orthogonal by Löwdin's method, and our own script averages over energy, so counts and shares are approximate.", "A shell's centre is the mean energy of the middle 80% of its filled states, over all its element's atoms, and its marks are the means around their 10% and 90% points. Its count includes its share of the bonds, so a formally empty shell has one too.", "Energies are from the Fermi level, and states are counted down to −12 eV, or −17 for Ba 5p. A shell may have gaps between its marks, so its centre is a mean and needn't be a level. Weight in a distant band can pull a mark far out, and the centre too.", "Densities of states are of both spins, and are converged to about 5%, except beside narrow peaks and in dips. Those at the Fermi level are averaged over about 0.1 eV, so beside a steep edge they take in its tail.", "The rest of the states lies in shells that aren't named, such as most elements' outer s, or in no orbital, as between the atoms. Most metals' empty p shells aren't projected on, so their neighbours' counts and shares take in part of that weight.", "The empty d shell of Ba is projected on for the shares, and not for the counts.", "The d shell of Ba is wide enough to take in part of the neighbours' states, so its weight at the Fermi level can be too high.", "These states are calculated without spin–orbit coupling, which would split Ba 5p and Pt 5d."], "values": {"filled_shells": {"Ba 5p": {"electrons_per_atom": 6.0, "centre_eV": -14.18, "lower_mark_eV": -14.4, "upper_mark_eV": -14.0}, "Pd 4d": {"electrons_per_atom": 9.7, "centre_eV": -2.67, "lower_mark_eV": -2.9, "upper_mark_eV": -2.5}, "Pt 5d": {"electrons_per_atom": 9.5, "centre_eV": -2.95, "lower_mark_eV": -3.1, "upper_mark_eV": -2.6}, "Ag 4d": {"electrons_per_atom": 9.9, "centre_eV": -5.02, "lower_mark_eV": -5.1, "upper_mark_eV": -5.0}}, "states_at_the_fermi_level_per_eV_per_atom": 0.64, "mean_states_per_eV_per_atom_in_ranges_from_the_fermi_level": {"−1.5 to 0 eV": 0.37, "−0.3 to 0 eV": 0.63, "0 to 0.3 eV": 0.53, "0 to 1.5 eV": 1.1}, "shares_at_the_fermi_level_percent": {"Ba 5d": 63, "Pd 4d": 2, "Pt 5d": 1, "the rest": 34}, "states_at_the_fermi_level_per_eV_per_atom_of_its_element": {"Ba 5d": 0.68, "Pd 4d": 0.059, "Pt 5d": 0.059, "Ag 4d": 0.014}}, "structure": {"cell": {"a": 7.965, "c": 22.63}, "sites": [["Ba", "9b", -0.0003, 0.3326, 0], ["Ba", "9b", 0.0339, 0.6871, 0.8275], ["Pd", "3a", 0, 0, 0.2529], ["Pd", "3a", 0, 0, 0.7459], ["Pt", "3a", 0, 0, 0.0755], ["Ag", "3a", 0, 0, 0.5739]], "relaxed_in": "r²SCAN", "starting_structure": "a calculated one from the Alexandria database"}, "ground_state": {"method": "r²SCAN", "program": "our DFT code", "energy_above_hull_meV_per_atom": 53, "magnetic_order": "none"}, "notes_on_the_results": {"notes": ["Within 1.5 eV of the Fermi level the density of states, per eV and atom and averaged over about 0.1 eV, is highest (1.84) at +1.10 eV. Within 1.5 eV of the Fermi level it is lowest (0.009) at −1.00 eV."]}, "run_times": {"this_property": ["Our DFT code, r²SCAN single point with density of states, 2 runs (10 atoms, 6×6×6 k-mesh, 10×10×10 k-mesh for the density of states): 88 to 93 s each on 16 vCPUs (AMD EPYC).", "Of these, the runs added for the analysis of the shells (methods run: r²SCAN) used 23 vCPU-minutes.", "Of these, the runs added for the analysis of the Fermi level (methods run: r²SCAN) used 25 vCPU-minutes.", "A calculation may also rest on runs that weren't added for it."]}}